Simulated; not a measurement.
{"formula": "C8H6Br2CdN4", "space_group": "Cmcm", "property": "orbital make-up of the electronic states", "method": {"name": "r²SCAN+rVV10, with Löwdin's projections of the states", "program": "our DFT code", "known_error": "In our tests on 61 crystals, our DFT code and VASP agreed within 0.05 eV on a centre and 1 point on a share nine times in ten, but another choice of orbitals often changes a share by 10 to 60% of itself, and typically moves a centre by 0.1 eV, or by 0.3 for an early metal's d and 0.7 for a metal's p."}, "notes": ["Our DFT code projects the states on free atoms' orbitals, made orthogonal by Löwdin's method, and our own script averages over energy, so counts and shares are approximate.", "A shell's centre is the mean energy of the middle 80% of its filled states, over all its element's atoms, and its marks are the means around their 10% and 90% points. Its count includes its share of the bonds, so a formally empty shell has one too.", "What a shell has below the lowest energy that is counted, as in the 2s bands of N, O and F, is left out, so its count can be short.", "In our tests against measurement (in arXiv:1505.05245 and arXiv:2007.11150), r²SCAN put the d states of Zn and Cd 1.6 to 3.2 eV too high.", "Energies are from the valence-band top, and states are counted down to −12 eV, or −17 for Cd 4d. A shell may have gaps between its marks, so its centre is a mean and needn't be a level. Weight in a distant band can pull a mark far out, and the centre too.", "The shares of the highest filled and the lowest empty state are means over any states that are degenerate with them. Those within 0.3 eV can differ, since a flatter band nearby can outweigh that state.", "The rest of the states lies in shells that aren't named, such as most elements' outer s, or in no orbital, as between the atoms. Most metals' empty p shells aren't projected on, so their neighbours' counts and shares take in part of that weight.", "These states are calculated without spin–orbit coupling, which would split Br 4p.", "The remaining notes are on the crystal's structure and ground state.", "The gap in r²SCAN+rVV10 is typically 20 to 30% too narrow, by our tests."], "structure": {"cell": {"a": 11.702, "b": 11.861, "c": 7.804}, "sites": [["Cd", "4c", 0, 0.0101, 0.25], ["C", "8g", 0.0629, 0.4904, 0.25], ["C", "8g", 0.1264, 0.3916, 0.25], ["C", "8g", 0.1266, 0.5909, 0.25], ["C", "8g", 0.2446, 0.4008, 0.25], ["N", "8g", 0.2017, 0.9996, 0.25], ["N", "8g", 0.2398, 0.5955, 0.25], ["H", "8g", 0.0855, 0.6727, 0.25], ["H", "8g", 0.0886, 0.3084, 0.25], ["H", "8g", 0.2014, 0.8269, 0.25], ["Br", "8f", 0, 0.1651, 0.5079]], "relaxed_in": "r²SCAN+rVV10", "starting_structure": "a measured one from the Crystallography Open Database"}, "values": {"filled_shells": {"Cd 4d": {"electrons_per_atom": 10.0, "centre_eV": -6.73, "lower_mark_eV": -7.1, "upper_mark_eV": -6.0}, "C 2p": {"electrons_per_atom": 2.6, "centre_eV": -5.25, "lower_mark_eV": -9.3, "upper_mark_eV": -1.8}, "N 2p": {"electrons_per_atom": 3.2, "centre_eV": -4.07, "lower_mark_eV": -9.0, "upper_mark_eV": -0.7}, "H 1s": {"electrons_per_atom": 0.7, "centre_eV": -6.14, "lower_mark_eV": -9.3, "upper_mark_eV": -3.2}, "Br 4p": {"electrons_per_atom": 5.7, "centre_eV": -1.05, "lower_mark_eV": -2.7, "upper_mark_eV": -0.4}}, "shares_within_0.3_eV_of_the_valence_band_top_percent": {"Br 4p": 55, "N 2p": 24, "C 2p": 7, "Cd 4d": 5, "H 1s": 1, "the rest": 9}, "shares_within_0.3_eV_of_the_conduction_band_bottom_percent": {"C 2p": 56, "N 2p": 40, "Br 4p": 1, "the rest": 3}, "shares_of_the_highest_filled_state_percent": {"Br 4p": 94, "Cd 4d": 4, "C 2p": 1, "N 2p": 1}, "shares_of_the_lowest_empty_state_percent": {"C 2p": 59, "N 2p": 37, "the rest": 3}}, "ground_state": {"method": "r²SCAN+rVV10", "program": "our DFT code", "energy_above_hull_meV_per_atom": 310, "magnetic_order": "none"}, "run_times": {"this_property": ["Our DFT code, r²SCAN+rVV10 single point with density of states (42 atoms, 36 k-points, 7×7×7 k-mesh for the density of states): 57 s on 16 vCPUs (AMD EPYC)."]}}